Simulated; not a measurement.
{"formula": "K2PdTe2", "space_group": "Immm", "property": "band gap under pressure", "method": {"name": "r²SCAN+rVV10, from cells of slightly less and more volume with the shape and atoms relaxed, at 0 K", "program": "dft", "known_error": "In our tests of r²SCAN on nine mostly stiff crystals without moments, the gap's dE/d ln V was on average 1.0 eV from the measured one and its dE/dP 7 meV per GPa, though a soft crystal's error per GPa can be many times that."}, "notes": ["The slopes leave out spin–orbit coupling, which can change them.", "The remaining notes are on the crystal's structure and ground state.", "Without spin–orbit coupling, a narrow gap in r²SCAN+rVV10 of a compound of Sb, Te, Hg or Tl can be too wide as well as too narrow.", "With spin–orbit coupling a gap in r²SCAN+rVV10 is usually too narrow, so it needn't be nearer the real one than the gap without."], "caution": "Some of these results are doubtful; see the notes after them.", "values": {"gap_slope_with_pressure_meV_per_GPa": -38.4, "gap_slope_with_log_volume_eV": 1.0, "least_direct_gap_slope_with_log_volume_eV": -0.61, "hydrostatic_bulk_modulus_GPa": 25.9}, "structure": {"cell": {"a": 3.995, "b": 7.862, "c": 10.16}, "sites": [["K", "4i", 0, 0, 0.2986], ["Pd", "2b", 0, 0.5, 0.5], ["Te", "4g", 0, 0.2231, 0]], "relaxed_in": "r²SCAN+rVV10", "starting_structure": "a calculated one from the Materials Project"}, "ground_state": {"method": "r²SCAN+rVV10", "program": "dft", "energy_above_hull_meV_per_atom": 0, "band_gap_eV": 0.63, "band_gap_with_spin_orbit_eV": 0.52, "magnetic_order": "none"}, "notes_on_the_results": {"notes": ["With 2% less and more volume (steps of 0.02 in ln V), and the shape and atoms relaxed, the pressure changes by +0.55 and −0.49 GPa, which is a bulk modulus of 25.9 GPa. Each 1% of volume changes a by 0.18%, b by 0.38% and c by 0.44%.", "The r²SCAN+rVV10 gap changes by −21 meV when squeezed and by +19 meV when stretched, so dE/d ln V is 1.00 eV and dE/dP is −38.4 meV per GPa.", "The least direct gap changes by +13 meV when squeezed and by −12 meV when stretched, so its dE/d ln V is −0.61 eV and its dE/dP is 23.5 meV per GPa.", "A slope of under 1 eV in the volume is within the method's error, so even its sign is unsure.", "The remaining notes are on the crystal's structure and ground state.", "Learned potentials relaxed some other structures of this formula and put them higher, and DFT didn't calculate them, so one may still be lower."]}, "run_times": {"this_property": ["r²SCAN+rVV10 relaxation in a fixed cell, 8 runs (5 atoms, 288 k-points): from 6 s to 18 s (both of those: 1 step) on 16 vCPUs (Intel Xeon), summing to 84 s.", "r²SCAN+rVV10 single point with band energies, 3 runs (5 atoms, 135 k-points, bands at 61 k-points): 12 s each on 4 vCPUs (Intel Xeon), summing to 36 s.", "Together these used 25 vCPU-minutes."]}}